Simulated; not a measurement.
{"formula": "Sc3Ni8Au", "space_group": "R3m", "property": "relaxed structure and formation energy", "method": {"name": "r²SCAN", "program": "dft", "known_error": "On magnetic metals in our tests, it missed measured formation enthalpies by 0.08 eV per atom and volumes by 2% on average. Its competing phases and elements may have used any of our builds. Put on one zero, their energies agreed within 0.13 meV per atom in nine of ten, but about one magnetic run in fifty ended in another state."}, "notes": ["A learned potential took the relaxation's first steps, and DFT finished it. No distortion of lower symmetry was looked for, except any that an order of spins or orbitals brings, so the crystal may be unstable against one.", "The values with spin–orbit coupling rest on a further run, with no atom moved and the spins started along c. All the others leave it out.", "The hull is built from a list of measured and predicted phases of these elements, in the same method. Most of those were relaxed by a learned potential and then loosely by DFT, which in a few left the potential's cell as it was.", "In our tests the cohesive energies of 22 transition metals missed by 0.4 eV per atom on average, and a compound carries its elements' errors in proportion.", "The states at the Fermi level are averaged over about 0.1 eV.", "A label such as Sc1 counts that element's sites, in the structure's order.", "The formation energy is relative to hcp Sc (ferromagnetic in r²SCAN, unlike the real metal; the moments lower that metal by about 40 meV per Sc atom), ferromagnetic fcc Ni and fcc Au.", "Our list of phases has no other structure of this formula, so none was compared."], "caution": "Some of these results are doubtful; see the notes after them.", "structure": {"cell": {"a": 4.807, "c": 23.66}, "sites": [["Sc", "3a", 0, 0, 0], ["Sc", "3a", 0, 0, 0.1301], ["Sc", "3a", 0, 0, 0.5139], ["Ni", "3a", 0, 0, 0.319], ["Ni", "3a", 0, 0, 0.8185], ["Ni", "9b", 0.1666, 0.8334, 0.403], ["Ni", "9b", 0.1684, 0.8316, 0.9009], ["Au", "3a", 0, 0, 0.6338]], "relaxed_in": "r²SCAN", "before_relaxation": {"source": "a calculated one from the Open Quantum Materials Database", "space_group": "R3m", "cell": {"a": 4.84, "c": 23.803}, "sites": [["Sc", "3a", 0, 0, 0], ["Sc", "3a", 0, 0, 0.1301], ["Sc", "3a", 0, 0, 0.5138], ["Ni", "3a", 0, 0, 0.319], ["Ni", "3a", 0, 0, 0.8184], ["Ni", "9b", 0.1664, 0.8336, 0.4031], ["Ni", "9b", 0.1682, 0.8318, 0.9007], ["Au", "3a", 0, 0, 0.6338]]}}, "values": {"formation_energy_eV_per_atom": -0.458, "energy_above_hull_meV_per_atom": 0, "cohesive_energy_eV_per_atom": 4.85, "band_gap_eV": 0.0, "states_at_fermi_level_per_eV_per_atom": 0.67, "unenhanced_sommerfeld_coefficient_mJ_per_K2_per_mol_of_atoms": 1.58, "density_g_per_cm3": 8.43, "volume_Å3_per_atom": 13.15, "magnetic_order": "ferromagnetic", "kind_of_order_is_decided_in_this_method": false, "net_moment_μB_per_formula_unit": 0.73, "formation_energy_with_spin_orbit_eV_per_atom": -0.462, "band_gap_with_spin_orbit_eV": 0.0, "dimensions_of_bonding": 3, "is_polar": true, "nearest_neighbours_Å": {"Ni–Ni": 2.38, "Sc–Ni": 2.72, "Ni–Au": 2.8}, "neighbours": {"Sc1": "12 Ni (3 at 2.73, 3 at 2.80 and 6 at 2.91 Å), 3 Au at 2.88 Å and 1 Sc at 3.08 Å", "Sc2": "12 Ni (6 at 2.80 and 6 at 2.82 Å) and 4 Sc (3 at 3.02 and 1 at 3.08 Å)", "Sc3": "12 Ni (6 at 2.72, 3 at 2.86 and 3 at 2.97 Å), 1 Au at 2.84 Å and 3 Sc at 3.02 Å", "Ni1": "6 Ni at 2.43 Å, 3 Sc at 2.80 Å and 3 Au at 2.81 Å [icosahedron]", "Ni2": "6 Ni (3 at 2.39 and 3 at 2.40 Å) and 6 Sc (3 at 2.82 and 3 at 2.86 Å) [icosahedron]", "Ni3": "6 Ni (1 at 2.39, 4 at 2.40 and 1 at 2.43 Å), 5 Sc (2 at 2.80, 2 at 2.91 and 1 at 2.97 Å) and 1 Au at 2.80 Å [icosahedron]", "Ni4": "6 Ni (2 at 2.38, 1 at 2.40 and 3 at 2.43 Å), 4 Sc (2 at 2.72, 1 at 2.73 and 1 at 2.82 Å) and 2 Au at 2.87 Å [icosahedron]", "Au": "12 Ni (3 at 2.80, 3 at 2.81 and 6 at 2.87 Å) and 4 Sc (1 at 2.84 and 3 at 2.88 Å)"}, "lowest_mixture_of_other_formulas": [{"formula": "ScNi3", "space_group": "R-3m", "share_of_atoms": 0.8, "formation_energy_eV_per_atom": -0.401, "structure_is_by_analogy": true}, {"formula": "ScAu2", "space_group": "I4/mmm", "share_of_atoms": 0.1, "formation_energy_eV_per_atom": -0.874, "structure_is_from": "the Materials Project"}, {"formula": "ScNi4Au", "space_group": "F-43m", "share_of_atoms": 0.1, "formation_energy_eV_per_atom": -0.376, "structure_is_from": "the Materials Project"}], "energy_above_that_mixture_meV_per_atom": -12}, "notes_on_the_results": {"notes": ["The relaxed crystal is itself among the listed phases, one from OQMD.", "The magnetic order is undecided, since the lowest states are too close to rank with confidence. DFT often gives a metal weak moments that the real one lacks, so this one's may not be real.", "Its states at the Fermi level have no value with spin–orbit coupling, since the ground state and the further runs with it and without it don't all have the same net moment, which may or may not be the coupling's doing."]}, "run_times": {"relaxation_and_ground_state": ["The learned potential PET-OMat, first guess at the structure, which DFT may not use (12 atoms): 7 s on 4 vCPUs (AMD EPYC).", "r²SCAN single point, 11 runs (12 atoms): from 17 s (242 k-points, light settings) to 53 s (242 k-points, spin-polarised, light settings) on 4 vCPUs (AMD EPYC), summing to 6.0 min.", "r²SCAN single point, 40 runs (spin-polarised): from 18 s to 51 s (both of those: 12 atoms, 242 k-points, light settings) on 16 vCPUs (AMD EPYC), summing to 18 min.", "r²SCAN relaxation (12 atoms, 256 k-points, spin-polarised, 5 steps): 19 s on 16 vCPUs (AMD EPYC).", "r²SCAN single point with band energies (12 atoms, 500 k-points, bands at 154 k-points, spin-polarised): 42 s on 16 vCPUs (AMD EPYC).", "r²SCAN single point with density of states (12 atoms, 108 k-points, 864-point k-mesh for the density of states, spin-polarised): 20 s on 16 vCPUs (AMD EPYC).", "r²SCAN+SOC single point with density of states (12 atoms, 108 k-points, 864-point k-mesh for the density of states): 47 s on 16 vCPUs (AMD EPYC).", "Together these used 5.8 vCPU-hours."]}}